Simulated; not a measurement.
{"film": "CoSi2", "face": "CoSi₂(110)", "precursor": "Co(CH2CHCH2)(CO)3", "co_reactants": ["SiCl4", "H2"], "about": "A calculated cycle of thermal atomic layer deposition (ALD), in growth on one face of the film itself, so it says nothing of nucleation on another material. Its values are calculated, and use a measurement only where they say so. The precursor and the process may never have been tried, and volatility wasn't calculated. * marks an adsorbed species, (g) a gas and (s) a solid. Formulas show which atoms are joined, and no multiple bonds.", "caveat": "In rev-vdW-DF2's tests of this slab with Cl, CO and an adatom, a finer k-mesh than the energies' moved an energy of adsorption by up to 0.03 eV (1.8%), a wider cell (where the site was the same) by 0.02 eV (1.3%), and more held layers by 0.03 eV (1.8%), where the percentages are of those energies' mean size.", "series": ["Thermal ALD on CoSi₂(110) with SiCl4 and then H2, in which the metal's precursor changes", "Thermal ALD on CoSi₂(110) from Co(CH2CHCH2)(CO)3, in which the co-reactant changes", "Thermal ALD from Co(CH2CHCH2)(CO)3 and SiCl4 and then H2, in which the film or its face changes"], "conditions": "Co(CH2CHCH2)(CO)3 at 10 Pa for 2 s, then SiCl4 at 100 Pa for 10 s, then H2 at 100 Pa for 10 s, each followed by 5 s in vacuum.", "method": {"slab": "The slab was cut from the crystal at rev-vdW-DF2's lattice (a = 5.349 Å), and is 7.6 Å thick, with its lowest 60% of atoms held and Co and Si outermost. In rev-vdW-DF2 its surface energy is 16% above that of the lowest face that was tried, (111), at chemical potentials midway between those of the film's equilibria with its two neighbouring solids.", "dft": "Plane-wave PAW DFT in our DFT code. Each adsorbed fragment and each step was calculated alone on a slab about 11 to 14 Å wide. Learned potentials proposed poses and paths, and rev-vdW-DF2 gave the structures and the adsorbates' harmonic vibrations. r²SCAN+rVV10, optB88-vdW and RPBE are single points on those. optB88-vdW is close kin to rev-vdW-DF2, so their agreement shows little. RPBE has no dispersion, and can leave a molecule unbound on those structures, which acts as a false barrier to its landing, so its kinetics means little for bulky precursors.", "network": "The steps were listed by rule: the loss of each ligand, the scissions of small fragments, chosen transfers of H and of ligands, and the ways to volatile products. A step outside that list may be faster. A metal complex or silane that any of our cycles doses is taken only in the pose in which it lands, even where a step makes it on the face. Some have a form that is lower by 0.2 to about 2 eV, so such a step can be far too slow. A larger ligand breaks down only by the one or two routes that a rough search with the learned potential PET-MAD found easiest, and takes H in one order. That choice matters: for one Ru precursor, adding other cycles' carbon fragments cut the growth 7 to 600 times, and the precursor's own deposition thousands of times.", "rates": "Harmonic transition-state theory, on the adsorbates' own modes less a saddle's lowest, with those under 50 cm⁻¹ raised to that, and ideal gases with their full entropy. There's no tunnelling, and equivalent paths count once. Diffusion and a molecule's landing in its adsorbed state are assumed to have no barrier. An atom joins or leaves a solid, with no barrier, as a bare adatom. On a flat face a lone one usually lies well above the solid, so the last ligand may leave more easily at a real step or island. A metal atom can also do so with one of the face's O, as at a kink, and in a further run with one halogen. Either can give etching, which may or may not be real. Where DFT's layers of a compound film's own elements, or of Al or Zn, gather into islands, atoms also pass straight between those and the solids, which can speed etching as well as growth, though a step's values are a lone adatom's. Other atoms first have to leave theirs.", "simulation": "Our own mean-field rate equations, with 15 sites a nm² and nothing fitted to measurements, ran from the clean face for up to 100 cycles. Residues can go on building up for thousands, so even a growth that isn't marked as still changing may later fall, or stop. By-products never return, one with a metal, Si or B but no C or H leaves no faster than its vapour pressure in that functional allows (where it isn't also a reactant, and the calculated solids and 100 Pa of O2 can make it up; RPBE's is often many powers of ten above the others', and can give false etching), and the face keeps its structure. In a cycle, residues stay on top and block the face, and a solid that their chemical potentials favour is only noted. The precursor was also run by itself, on the steps that all its cycles on this face share, and once more with its metal's carbides, nitrides, oxides and phosphides free to grow and one atomic layer of the film within reach. Any carbon of its own can also become graphite, with no barrier, in a third such run, and in no other. In those three its own O, and its N except on a nitride, are crowded as its other fragments are. No other solid has a surface of its own, so the model can miss the growth of an oxide that ends a real window. The cycles ended sooner only where they repeated exactly, or were very slow to integrate. Any others are marked as still changing if their deposit varied by over 5% plus 0.005 atoms a nm² in the last 30, unless they swing. A swing's mean can depend on the time steps. The metal and each calculated compound of the film's two elements can grow, with no barrier to nucleation or to mixing, though a bare metal atom reaches a compound only through its pure solid, and one atomic layer of the earlier film can react in each cycle, or in the whole of a reactant's run by itself. Many windows rest on that depth. Si or B that nothing takes up stays adsorbed, so its dose limits itself by assumption. Bare foreign adatoms that are under 1e-20 a site name no solid, unless the face also holds islands of them, or bare carbon chains.", "crowding": "A fragment's binding weakens as in DFT's layers of it, or of one with the same two or more atoms other than H, and steeply beyond the densest, which a small cell can make too sharp for a large ligand. Any other, and NH3, is raised by the layer's spreading pressure times its van der Waals footprint, and if it's volatile by at most its binding. Any attraction in DFT's layers is left out, unless single atoms gather into islands. A gas with a calculated vapour pressure counts as volatile above 1e-4 Pa, a sharp switch that can itself start or stop the growth. Only this cycle's own layers lend their curves, so another cycle on this face may crowd the same fragment differently. A molecule that may lie on top of the layer takes almost no room, so one that evaporates slowly can pile up past a layer. A metal complex's saddle is raised as its reactants are, and any other by the mean of its two sides. There are no hydrogen bonds between unlike species, so NH3 and H2O are hindered too much. In 5678 of our rev-vdW-DF2 calculations of a fragment or a saddle in a layer of another, made after this rule was chosen, the mean rise was 0.52 eV, and 0.80 eV by this rule, whose mean error was 0.50 eV (77% of the rises' mean size). 40% of those layers were of O, CO, Cl or F, and 75% on pure metals. A full layer can jam, since a step's products need their whole size in it, which can give a false lack of growth. Growth can be very sensitive to those sizes: making one residue 7% smaller cut one cycle's a hundredfold, and giving fragments that differ only in H their own sizes, in place of one, moved some onsets by over 200 K, in several functionals alike. The model also assumes that H crowds only H, that bare metal atoms crowd only each other, that a co-reactant's own O, N, halogen, Si, B, Al or Zn species crowd only each other (but for O beside a halide or oxide precursor), and that all the rest crowd each other. In DFT's layers those groups do crowd each other. The assumption stands in for a real layer's defects and for reactions on top of it, so the groups' amounts can add up to more than a real face holds. One further run has a single group. Where a layer was calculated in two cells, and its lone fragment binds more strongly in the wider one than in the narrower, that gain is left out, as is any smaller repulsion."}, "checks_against_measurements": ["This model missed our pass mark against published processes (70% of each outcome right, and temperatures within 50 K, better than guessing their median and 75% in order). So did an earlier version, whose cases guided its changes. It ran at its own doses, on flat faces, and is fitted to no case, but wasn't built blind to any. Growth counted, self-limited or not, at any temperature that the paper tried, unless one foreign solid stayed favoured. The figures are rev-vdW-DF2's. Its new cases are too few for a pass. Of 6 processes that grew the metal, it grew it in 3, but all of those are just old cases with one more dose. In 6 that grew an oxide or a nitride, it grew no metal, but nothing else either. For 7 precursors, its temperatures of decomposition were a mean 219 K from the published ones (42% of the absolute temperature; +162 K with its sign), or 120 K (23%; +40 K) if their carbon can become graphite, against 85 K for guessing their median. Many of the published ones are only upper bounds, and one is disputed. On the old cases, which are no test of the changes, it grew the metal in 19 of the 24 that did (RPBE in 4, and rev-vdW-DF2 in 2 if every adsorbate crowds every other), and wrongly in 3 of the 11 that didn't. It was off by 78 K (16%; +58 K) in 18 lowest reported temperatures of growth, against 47 K for guessing, and by 267 K (50%; +255 K) in 8 of decomposition, or 126 K (24%; +37 K) with graphite, against 86 K. Temperatures outside 50 to 650 °C count as those ends, and without graphite 9 of the 15 precursors didn't decompose below 650 °C. Most of the processes that grew the metal burn the ligands of Ru, Rh or Ir, and none confirms the model's growth from a chloride, or of a silicide or an aluminide.", "The model also missed our pass mark on published processes for Co, Cu, Ni, Pt, W and four nitrides, with no silicide or aluminide among them. They were listed beforehand, but the model was then changed after runs on closely related cycles, and a few weren't calculated. In rev-vdW-DF2 it grew the metal in 13 of 15 that did (7 if every adsorbate crowds every other, and 4 in RPBE), though two of those were only a Cu precursor's own decomposition. The count stayed at 13 until more of nitrogen's steps were added, which made it 14, but that came after these results had been seen, so the gain is no test. It grew the metal in just 2 of 12 more that had been set aside as poorer tests. It grew a conducting nitride in 2 of 10 that did, and only from 450 °C. Of 28 that gave an oxide, another nitride or nothing, it wrongly grew the conductor in 11 (4 with that crowding), and nothing in 14. With O₂ or O₃ as the only co-reactant, all 12 processes of Co, Cu, Ni and W really gave oxides, but it gave the metal in 7. It was off by a mean 122 K (23% of the absolute temperature; +89 K with its sign) in 11 lowest reported temperatures of growth, most of all on the nitrides, against 79 K for guessing their median. In 11 temperatures of decomposition, many only bounds and none on Cu or Ni, it was off by 264 K (51%; +264 K), or 135 K (26%; +84 K) with graphite, against 66 K. Those figures count as 650 °C the 2 that didn't grow below that, and the 7 that didn't decompose (1 with graphite).", "Against the tabulated enthalpies of 26 whole reactions of 12 precursors (halides, carbonyls and RuO₄), for each molecule of precursor, the mean absolute error was 1.57 eV (47% of the mean size) in rev-vdW-DF2, 1.59 (47%) in r²SCAN+rVV10, 1.94 (57%) in optB88-vdW and 1.76 (52%) in RPBE. Every one was too far uphill in every method, so the methods' spread doesn't show this error. VASP repeated three of them in all but RPBE, and was a further 0.05 to 0.36 eV uphill (2% to 13% of the error). In rev-vdW-DF2, 93 differences between them of over 0.3 eV (5.1 on average) were 15% off, and 95% had the right sign. So rev-vdW-DF2 missed our pass mark (0.5 eV and 15%). For 3 that burn two precursors' ligands, the mean absolute error was 5.53 eV (8.9% of the mean size) in rev-vdW-DF2, 4.46 (7.1%) in r²SCAN+rVV10, 5.67 (9.1%) in optB88-vdW and 4.88 (7.8%) in RPBE. So rev-vdW-DF2 missed our pass mark (the same).", "Against 15 barriers of small molecules on Ru, Rh, Ir and NiAl, derived from measurements (three are those of functionals that match molecular beams, one of them RPBE), the mean absolute error was 0.41 eV (46% of the mean size) in rev-vdW-DF2, 0.50 (55%) in r²SCAN+rVV10, 0.35 (39%) in optB88-vdW and 0.16 (18%) in RPBE. On average rev-vdW-DF2 put the 7 from the gas 0.56 eV (77%) too low, the 5 splittings on the surface 0.29 eV (31%) too low and the 3 recombinations 0.28 eV (22%) too high. In rev-vdW-DF2, 29 differences between them of over 0.2 eV (0.87 on average) were 58% off, and 86% had the right sign. So rev-vdW-DF2 missed our pass mark (0.2 eV and 25%, with differences under 50% off and 85% right in sign). RPBE met it. Trends between faces are barely tested. No measured case had a halogen, a precursor or a large ligand, or was on Mo or a silicide.", "Against 9 binding energies of H, O and small molecules on Ru, Rh and Ir, derived from measurements, the mean absolute error was 0.33 eV (29% of the mean size) in rev-vdW-DF2, 0.49 (43%) in r²SCAN+rVV10, 0.33 (29%) in optB88-vdW and 0.29 (25%) in RPBE. In rev-vdW-DF2, all of them were too strong. RPBE's error is mostly that of NH₃ and two alkanes, which it binds too weakly or not at all. In rev-vdW-DF2, 7 differences between them of over 0.2 eV (0.61 on average) were 25% off, and 100% had the right sign. So rev-vdW-DF2 missed our pass mark (0.2 eV and 25%, with differences under 50% off and 85% right in sign). Trends between faces are barely tested. No measured case had a halogen, a precursor or a large ligand, or was on Mo or a compound."], "this_network": {"fragments": 75, "steps": {"with a saddle": 107, "with no saddle on their lowest proposed path": 3, "with an estimated top": 4, "dropped, since a fragment of theirs falls apart by itself": 2}, "layers": 17}, "how_steps_are_given": "Each functional's list is the reaction energy and the barrier (electronic, in eV), and log10 of the rate constant per second at 200, 300 and 400 °C. All are for the bare face, and count from reactants that lie apart, so crowding changes them. A rate is the constant times each reactant's coverage, and a landing's is for one site at its dose's pressure. The bonds and the prefactor are rev-vdW-DF2's, and the prefactor goes with the electronic barrier at 300 °C. The lists of fastest steps rank only scissions, chosen transfers and desorption, and not additions or most other reverse steps, which may be faster.", "cycle": {"simulation": "rev-vdW-DF2's at 400 °C", "outcome": "self-limited growth, with solid C favoured", "its last cycle's balance for each Co atom, to two figures, without traces but with side reactions, which an endless supply of gas can make huge": "Co(CH2CHCH2)(CO)3(g) + 2 SiCl4(g) + 4.1 H2(g) → 0.97 CoSi2(s) + 0.026 CoSi(s) + 0.049 SiCl2(g) + 1.1 C2H2(g) + 3 CO(g) + 0.075 CH3(g) + 0.62 CH4(g) + 8 HCl(g)", "route": "One closed route along that cycle's net flows, for one unit of CoSi2. Others run beside it, so its net reaction needn't be the balance.", "net": {"reaction": "Co(CH2CHCH2)(CO)3(g) + 2 SiCl4(g) + 3 H2(g) → CoSi2(s) + 3/2 C2H2(g) + 3 CO(g) + 8 HCl(g)", "electronic energy, and free energy at 200, 300 and 400 °C with each gas at 1 bar, in eV": {"rev-vdW-DF2": [10.48, 5.38, 4.41, 3.45], "r²SCAN+rVV10": [11.17, 6.07, 5.1, 4.14], "optB88-vdW": [10.85, 5.75, 4.78, 3.82], "RPBE": [9.58, 4.48, 3.51, 2.55]}, "agreement": "The functionals agree on the sign at 300 °C, where they differ by up to 1.59 eV, or 36% of its mean size.", "by_other_methods": {"about": "Enthalpy at 298 K, partly from measurement. The gases and the solid's free atoms are in each method, in Gaussians, with rev-vdW-DF2's vibrations. The atoms condense by their elements' measured enthalpies of sublimation (CRC Handbook, 2000), and a compound forms from its elements in rev-vdW-DF2. It has no spin–orbit coupling, whose lowering of a heavy atom would put deposition further downhill. No rate or simulation uses it. Against the tabulated enthalpies of 12 reductions of gaseous halides and oxides by H₂, the mean absolute error was 0.46 eV (20% of the mean size) in ωB97M-V, 0.55 (23%) in ωB97M(2) and 0.35 (15%) in CCSD(T). So ωB97M-V missed our pass mark (0.5 eV and 15%). On the 26 reactions by which the slabs' methods were checked, the mean absolute error was 0.72 eV (21% of the mean size) in ωB97M-V, 0.85 (25%) in ωB97M(2) and 0.32 (9.4%) in CCSD(T). On the 3 that burn ligands, the mean absolute error was 1.68 eV (2.7% of the mean size) in ωB97M-V, 1.68 (2.7%) in ωB97M(2) and 0.32 (2.1%) in CCSD(T) (on the 1 that gave a value). No scored case had Rh or Ir. The double hybrid ωB97M(2) can break down on Ni and Co complexes: it gives 4.0 eV for Ni(CO)4 → Ni + 4 CO, over twice CCSD(T)'s 1.9. No scored case had Co.", "enthalpy_at_25_°C_eV": {"ωB97M-V": 7.8, "ωB97M(2)": 11.28}}}, "doses": [{"dose": "Co(CH2CHCH2)(CO)3", "sum": "Co(CH2CHCH2)(CO)3(g) + 2 Si* → CoSi2(s) + CHCHCH* + 3 CO(g) + H2(g)", "steps": [{"step": "Co(CH2CHCH2)(CO)3(g) → Co(CH2CHCH2)(CO)3*", "rev-vdW-DF2": [-0.53, 0.0, 3.8, 3.7, 3.4], "r²SCAN+rVV10": [-0.64, 0.0, 3.8, 3.7, 3.7], "optB88-vdW": [-0.67, 0.0, 3.8, 3.7, 3.7], "RPBE": [0.31, 0.31, -4.2, -3.4, -2.8]}, {"step": "Co(CH2CHCH2)(CO)3* → Co(CO)3* + CH2CHCH2*", "note": "Its top isn't a converged saddle, but is held where a learned potential's was. In DFT further bonds parted beyond its top.", "rev-vdW-DF2": [-2.6, 0.1, 11.2, 11.4, 11.5], "r²SCAN+rVV10": [-3.02, 0.14, 10.8, 11.0, 11.2], "optB88-vdW": [-2.37, 0.09, 11.3, 11.4, 11.6], "RPBE": [-2.06, 0.0, 12.2, 12.2, 12.2], "log10_prefactor": 12.3}, {"step": "Co(CO)3* → Co(CO)2* + CO*", "rev-vdW-DF2": [-0.3, 0.31, 9.8, 10.4, 10.8], "r²SCAN+rVV10": [-0.3, 0.44, 8.4, 9.2, 9.7], "optB88-vdW": [-0.36, 0.28, 10.1, 10.6, 10.9], "RPBE": [-0.39, 0.3, 9.9, 10.4, 10.8], "bonds_at_the_saddle": "Co–C 2.16 Å", "log10_prefactor": 13.1}, {"step": "Co(CO)2* → Co(CO)* + CO*", "note": "Its lowest proposed path had no saddle. Any further barrier is the height of a pose on that path over the lowest one.", "rev-vdW-DF2": [-1.37, 0.12, 12.2, 12.5, 12.7], "r²SCAN+rVV10": [-1.51, 0.19, 11.4, 11.8, 12.1], "optB88-vdW": [-1.23, 0.22, 11.1, 11.6, 11.9], "RPBE": [-1.32, 0.22, 11.1, 11.6, 12.0], "log10_prefactor": 13.5}, {"step": "CH2CHCH2* → CH2CHCH* + H*", "rev-vdW-DF2": [-0.18, 0.66, 6.3, 7.4, 8.2], "r²SCAN+rVV10": [-0.31, 0.62, 6.8, 7.8, 8.5], "optB88-vdW": [-0.17, 0.7, 5.9, 7.0, 7.9], "RPBE": [-0.08, 0.73, 5.6, 6.8, 7.7], "bonds_at_the_saddle": "C–H 1.18 Å", "log10_prefactor": 13.2}, {"step": "CH2CHCH* → CHCHCH* + H*", "rev-vdW-DF2": [-0.37, 5.2, 6.7, 7.7], "r²SCAN+rVV10": [-0.55, 0.87, 5.4, 6.8, 7.8], "optB88-vdW": [-0.32, 0.97, 4.4, 6.0, 7.1], "RPBE": [-0.28, 0.92, 4.9, 6.4, 7.5], "bonds_at_the_saddle": "C–H 1.77 Å", "log10_prefactor": 14.5}, {"step": "Co(CO)* → Co* + CO*", "rev-vdW-DF2": [-0.18, 0.56, 6.8, 7.8, 8.5], "r²SCAN+rVV10": [-0.1, 0.66, 5.8, 7.0, 7.8], "optB88-vdW": [-0.23, 0.59, 6.5, 7.6, 8.3], "RPBE": [-0.23, 0.62, 6.2, 7.3, 8.1], "bonds_at_the_saddle": "Co–C 2.11 Å", "log10_prefactor": 12.7}, {"step": "CO* → CO(g)", "times": "3", "rev-vdW-DF2": [1.72, 1.72, -1.8, 1.2, 3.3], "r²SCAN+rVV10": [1.85, 1.85, -3.2, 0.1, 2.4], "optB88-vdW": [1.71, 1.71, -1.7, 1.3, 3.4], "RPBE": [1.39, 1.39, 1.7, 4.1, 5.8], "log10_prefactor": 16.3}, {"step": "2 H* → H2*", "rev-vdW-DF2": [0.13, 0.34, 10.7, 11.4, 11.8], "r²SCAN+rVV10": [0.29, 0.49, 9.2, 10.1, 10.7], "optB88-vdW": [0.09, 0.34, 10.7, 11.4, 11.8], "RPBE": [0.07, 0.31, 11.1, 11.7, 12.1], "bonds_at_the_saddle": "H–H 1.38 Å", "log10_prefactor": 14.4}, {"step": "H2* → H2(g)", "rev-vdW-DF2": [0.39, 0.39, 11.3, 11.8, 12.2], "r²SCAN+rVV10": [0.52, 0.52, 9.9, 10.7, 11.2], "optB88-vdW": [0.36, 0.36, 11.6, 12.1, 12.4], "RPBE": [0.22, 0.22, 13.0, 13.1, 13.1], "log10_prefactor": 15.3}, {"step": "Co* → Co(s)", "reaction_energy_eV": {"rev-vdW-DF2": 1.18, "r²SCAN+rVV10": 1.08, "optB88-vdW": 1.07, "RPBE": 1.26}}, {"step": "1/2 Co(s) + Si* → 1/2 CoSi2(s)", "times": "2", "reaction_energy_eV": {"rev-vdW-DF2": -0.68, "r²SCAN+rVV10": -0.55, "optB88-vdW": -0.61, "RPBE": -0.56}}]}, {"dose": "SiCl4", "sum": "2 SiCl4(g) + 6 Si* → 8 SiCl*", "steps": [{"step": "SiCl4(g) → SiCl4*", "times": "2", "rev-vdW-DF2": [-0.42, 0.0, 4.8, 4.8, 4.7], "r²SCAN+rVV10": [-0.51, 0.0, 4.8, 4.8, 4.7], "optB88-vdW": [-0.53, 0.0, 4.8, 4.8, 4.7], "RPBE": [0.26, 0.26, -1.3, -0.6, 0.0]}, {"step": "SiCl4* → SiCl3* + Cl*", "times": "2", "rev-vdW-DF2": [-0.99, 0.47, 7.2, 8.1, 8.7], "r²SCAN+rVV10": [-1.09, 0.6, 5.8, 6.9, 7.7], "optB88-vdW": [0.51, 6.8, 7.8, 8.4], "RPBE": [-0.53, 0.81, 3.6, 5.0, 6.1], "bonds_at_the_saddle": "Si–Cl 2.06 Å", "log10_prefactor": 12.2}, {"step": "SiCl3* → SiCl2* + Cl*", "times": "2", "rev-vdW-DF2": [-0.01, 0.15, 10.9, 11.2, 11.4], "r²SCAN+rVV10": [-0.1, 0.13, 11.2, 11.4, 11.6], "optB88-vdW": [0.0, 0.17, 10.6, 11.0, 11.2], "RPBE": [0.01, 0.17, 10.6, 11.0, 11.2], "bonds_at_the_saddle": "Cl–Si 2.56 Å", "log10_prefactor": 12.5}, {"step": "SiCl2* → SiCl* + Cl*", "times": "2", "rev-vdW-DF2": [-0.48, 0.34, 9.2, 9.9, 10.3], "r²SCAN+rVV10": [-0.7, 0.31, 9.6, 10.1, 10.5], "optB88-vdW": [-0.32, 0.47, 7.9, 8.7, 9.3], "RPBE": [-0.48, 0.35, 9.2, 9.8, 10.2], "bonds_at_the_saddle": "Si–Cl 2.61 Å", "log10_prefactor": 12.8}, {"step": "Cl* + Si* → SiCl*", "times": "6", "rev-vdW-DF2": [-0.43, 0.52, 7.6, 8.6, 9.2], "r²SCAN+rVV10": [-0.47, 0.76, 5.0, 6.4, 7.4], "optB88-vdW": [-0.31, 0.54, 7.4, 8.4, 9.1], "RPBE": [-0.6, 0.61, 6.7, 7.8, 8.6], "bonds_at_the_saddle": "Si–Cl 2.77 Å", "log10_prefactor": 13.1}]}, {"dose": "H2", "sum": "CHCHCH* + 4 H2(g) + 8 SiCl* → 3/2 C2H2(g) + 8 HCl(g) + 8 Si*", "steps": [{"step": "CHCHCH* → C2H2* + CH*", "times": "1/2", "rev-vdW-DF2": [0.79, 2.21, -8.9, -5.0, -2.2], "r²SCAN+rVV10": [0.64, 2.32, -10.1, -5.9, -3.0], "optB88-vdW": [0.81, 2.2, -8.8, -4.9, -2.1], "RPBE": [0.76, 2.24, -9.2, -5.2, -2.4], "bonds_at_the_saddle": "C–C 2.43 Å", "log10_prefactor": 14.5}, {"step": "H2(g) → H2*", "times": "4", "rev-vdW-DF2": [-0.39, 0.0, 5.8, 5.7, 5.7], "r²SCAN+rVV10": [-0.52, 0.0, 5.8, 5.7, 5.7], "optB88-vdW": [-0.36, 0.0, 5.8, 5.7, 5.7], "RPBE": [-0.22, 0.0, 5.7, 5.5, 5.3]}, {"step": "SiCl* → Cl* + Si*", "times": "8", "rev-vdW-DF2": [0.43, 0.95, 2.8, 4.5, 5.8], "r²SCAN+rVV10": [0.47, 1.23, -0.3, 2.0, 3.6], "optB88-vdW": [0.31, 0.86, 3.8, 5.4, 6.5], "RPBE": [0.6, 1.21, 0.0, 2.2, 3.8], "bonds_at_the_saddle": "Si–Cl 2.77 Å", "log10_prefactor": 12.9}, {"step": "H2* → 2 H*", "times": "4", "rev-vdW-DF2": [-0.13, 0.21, 12.0, 12.3, 12.5], "r²SCAN+rVV10": [-0.29, 0.2, 12.2, 12.5, 12.7], "optB88-vdW": [-0.09, 0.25, 11.7, 12.0, 12.3], "RPBE": [-0.07, 0.24, 11.8, 12.1, 12.3], "bonds_at_the_saddle": "H–H 1.38 Å", "log10_prefactor": 14.2}, {"step": "CHCHCH* + H* → CH2CHCH*", "times": "1/2", "rev-vdW-DF2": [0.37, 0.6, 2.9, 4.6], "r²SCAN+rVV10": [0.55, 1.42, -1.2, 1.5, 3.3], "optB88-vdW": [0.32, 1.29, 0.2, 2.6, 4.3], "RPBE": [0.28, 1.2, 1.2, 3.4, 5.0], "bonds_at_the_saddle": "C–H 1.77 Å", "log10_prefactor": 13.9}, {"step": "CH2CHCH* → C2H2* + CH2*", "times": "1/2", "rev-vdW-DF2": [0.01, 1.23, 0.6, 2.8, 4.3], "r²SCAN+rVV10": [-0.13, 1.18, 1.1, 3.2, 4.7], "optB88-vdW": [0.0, 1.28, 0.0, 2.3, 4.0], "RPBE": [0.04, 1.29, -0.1, 2.2, 3.9], "bonds_at_the_saddle": "C–C 2.10 Å", "log10_prefactor": 13.6}, {"step": "CH2* + CH* → CH2CH*", "times": "1/2", "rev-vdW-DF2": [0.04, 1.2, 0.1, 2.3, 3.9], "r²SCAN+rVV10": [0.27, 1.44, -2.5, 0.2, 2.1], "optB88-vdW": [0.04, 1.18, 0.2, 2.5, 4.0], "RPBE": [0.04, 1.23, -0.3, 2.0, 3.6], "bonds_at_the_saddle": "C–C 2.06 Å", "log10_prefactor": 12.9}, {"step": "CH2CH* → C2H2* + H*", "times": "1/2", "rev-vdW-DF2": [0.11, 0.73, 6.2, 7.4, 8.2], "r²SCAN+rVV10": [-0.11, 0.63, 7.3, 8.2, 8.9], "optB88-vdW": [0.18, 0.81, 5.3, 6.6, 7.5], "RPBE": [0.22, 0.8, 5.4, 6.7, 7.6], "bonds_at_the_saddle": "C–H 1.45 Å", "log10_prefactor": 13.8}, {"step": "C2H2* → C2H2(g)", "times": "3/2", "rev-vdW-DF2": [2.65, 2.65, -10.1, -5.3, -2.0], "r²SCAN+rVV10": [3.03, 3.03, -14.1, -8.6, -4.8], "optB88-vdW": [2.56, 2.56, -9.1, -4.5, -1.3], "RPBE": [2.01, 2.01, -3.2, 0.3, 2.8], "log10_prefactor": 18.0}, {"step": "Cl* + H* → HCl*", "times": "8", "rev-vdW-DF2": [1.09, 1.17, 1.6, 3.7, 5.1], "r²SCAN+rVV10": [1.31, 1.41, -1.0, 1.5, 3.3], "optB88-vdW": [1.06, 1.15, 1.7, 3.8, 5.2], "RPBE": [0.92, 1.01, 3.2, 5.0, 6.3], "bonds_at_the_saddle": "Cl–H 1.47 Å", "log10_prefactor": 13.9}, {"step": "HCl* → HCl(g)", "times": "8", "rev-vdW-DF2": [0.28, 0.28, 11.7, 12.0, 12.2], "r²SCAN+rVV10": [0.34, 0.34, 10.9, 11.4, 11.7], "optB88-vdW": [0.31, 0.31, 11.3, 11.7, 12.0], "RPBE": [-0.08, 0.0, 13.0, 13.1, 13.1], "log10_prefactor": 14.4}]}]}, "competing_reactions": {"fastest_steps_of_each_reactant_and_ligand": {"Co(CH2CHCH2)(CO)3*": [{"step": "Co(CH2CHCH2)(CO)3* → Co(CH2CHCH2)(CO)3(g)", "rev-vdW-DF2": [0.53, 0.53, 12.1, 12.9, 13.1], "r²SCAN+rVV10": [0.64, 0.64, 10.9, 11.9, 12.6], "optB88-vdW": [0.67, 0.67, 10.6, 11.6, 12.4], "RPBE": [-0.31, 0.0, 13.0, 13.1, 13.1], "log10_prefactor": 17.6}, {"step": "Co(CH2CHCH2)(CO)3* → Co(CO)3* + CH2CHCH2*", "values": "as above"}, {"step": "Co(CH2CHCH2)(CO)3* → Co(CH2CHCH)(CO)3* + H*", "rev-vdW-DF2": [-1.52, 0.1, 11.2, 11.1, 11.0], "r²SCAN+rVV10": [-2.07, 0.0, 13.0, 13.1, 13.0], "optB88-vdW": [0.36, 8.4, 8.8, 9.1], "RPBE": [-0.62, 1.09, 0.7, 2.4, 3.7], "bonds_at_the_saddle": "C–H 1.69 Å", "log10_prefactor": 12.0}], "SiCl4*": [{"step": "SiCl4* → SiCl4(g)", "rev-vdW-DF2": [0.42, 0.42, 11.8, 12.4, 12.7], "r²SCAN+rVV10": [0.51, 0.51, 10.9, 11.6, 12.1], "optB88-vdW": [0.53, 0.53, 10.6, 11.4, 11.9], "RPBE": [-0.26, 0.0, 13.0, 13.1, 13.1], "log10_prefactor": 16.1}, {"step": "SiCl4* → SiCl3* + Cl*", "values": "as above"}], "H2*": [{"step": "H2* → 2 H*", "values": "as above"}, {"step": "H2* → H2(g)", "values": "as above"}], "CH2CHCH2*": [{"step": "CH2CHCH2* → CH2CHCH* + H*", "values": "as above"}], "CO*": [{"step": "CO* → CO(g)", "values": "as above"}, {"step": "CO* → C* + O*", "rev-vdW-DF2": [-0.12, 2.06, -9.5, -5.8, -3.2], "r²SCAN+rVV10": [-0.36, 2.14, -10.3, -6.5, -3.8], "optB88-vdW": [-0.15, 2.07, -9.5, -5.8, -3.2], "RPBE": [0.16, 2.39, -13.0, -8.6, -5.6], "bonds_at_the_saddle": "C–O 1.78 Å", "log10_prefactor": 12.4}]}, "the_precursor_alone": {"about": "One dose and purge of the precursor on the clean face at 400 °C, in rev-vdW-DF2's simulation.", "gases_given_off_less_taken_up_per_nm2": {"CO(g)": 11, "H2(g)": 3.6, "Co(CH2CHCH2)(CO)3(g)": -3.6, "C2H2(g)": 0.0073}, "left_on_each_nm2": {"Si*": 5.1, "Co*": 4.0, "CHCHCH*": 3.6}, "one_of_its_routes": "Co(CH2CHCH2)(CO)3(g) → Co* + CHCHCH* + 3 CO(g) + H2(g)", "steps": [{"step": "Co(CH2CHCH2)(CO)3(g) → Co(CH2CHCH2)(CO)3*", "values": "as above"}, {"step": "Co(CH2CHCH2)(CO)3* → Co(CO)3* + CH2CHCH2*", "values": "as above"}, {"step": "Co(CO)3* → Co(CO)2* + CO*", "values": "as above"}, {"step": "Co(CO)2* → Co(CO)* + CO*", "values": "as above"}, {"step": "CH2CHCH2* → CH2CHCH* + H*", "values": "as above"}, {"step": "CH2CHCH* → CHCHCH* + H*", "values": "as above"}, {"step": "Co(CO)* → Co* + CO*", "values": "as above"}, {"step": "CO* → CO(g)", "times": "3", "values": "as above"}, {"step": "2 H* → H2*", "values": "as above"}, {"step": "H2* → H2(g)", "values": "as above"}]}, "by_thermodynamics": {"about": "Each reactant's most favourable overall reaction by itself or with the film, whatever its rate, among the calculated solids and this network's gases, by rev-vdW-DF2's free energy at 300 °C.", "Co(CH2CHCH2)(CO)3": {"reaction": "17/2 CoSi2(s) + Co(CH2CHCH2)(CO)3(g) → 19/2 CoSi(s) + 3/2 SiO2(s) + 6 SiC(s) + 5/2 H2(g)", "electronic energy, and free energy at 200, 300 and 400 °C with each gas at 1 bar, in eV": {"rev-vdW-DF2": [-11.69, -11.76, -11.69, -11.6], "r²SCAN+rVV10": [-12.51, -12.58, -12.5, -12.42], "optB88-vdW": [-12.02, -12.09, -12.01, -11.93], "RPBE": [-8.55, -8.62, -8.55, -8.46]}, "agreement": "The functionals agree on the sign at 300 °C, where they differ by up to 3.95 eV, or 35% of its mean size."}, "SiCl4": "none", "H2": "none"}, "decomposition_in_the_gas": {"method": "Single points in Gaussian bases in our DFT code, on PBE0-D3(BJ) structures, for the single steps that a search with the learned potential OrbMol-v2 found likeliest. Saddles have transition-state theory's rates, and bonds that break without one a ceiling, from rejoining at every collision. The rates are for 10 Pa of the vapour in 100 Pa of N2, and are forward ones alone, so less is lost where the products rejoin. Surfaces, chains and routes of several steps aren't counted, and can be far faster. Against 5 measured rates of silanes' and aluminium alkyls' eliminations at high pressure, the rates were off by a mean factor of 18.1 in ωB97M-V, 19.8 in PBE0-D3(BJ) and 86.0 in r²SCAN-D4. As free-energy barriers, in ωB97M-V, 8 differences between them of over 0.2 eV (0.68 on average) were 29% off, and 100% had the right sign. So ωB97M-V missed our pass mark (tenfold, with differences under 50% off and 85% right in sign). No transition metal's rate was checked, nor the slowing at low pressure. These rates aren't in the simulation.", "Co(CH2CHCH2)(CO)3": {"fastest_at_400_°C": "Co(CH2CHCH2)(CO)3 → Co(CH2CHCH2)(CO)2 + CO", "log10 of a ceiling on the calculated channels' forward rate per second at 200, 300 and 400 °C": {"ωB97M-V": [5.6, 6.3, 6.6], "PBE0-D3(BJ)": [4.8, 5.8, 6.3], "r²SCAN-D4": [3.1, 4.9, 5.8], "ωB97M(2)": [0.8, 3.6, 5.1], "CCSD(T)": [4.6, 5.7, 6.3]}}, "SiCl4": {"fastest_at_400_°C": "SiCl4 → SiCl3 + Cl", "log10 of a ceiling on the calculated channels' forward rate per second at 200, 300 and 400 °C": {"ωB97M-V": [-33.7, -25.2, -19.3], "PBE0-D3(BJ)": [-31.8, -23.6, -18.0], "r²SCAN-D4": [-31.6, -23.5, -17.9], "ωB97M(2)": [-33.3, -24.9, -19.1], "CCSD(T)": [-32.7, -24.4, -18.6]}}, "H2": {"fastest_at_400_°C": "H2 → 2 H", "log10 of a ceiling on the calculated channels' forward rate per second at 200, 300 and 400 °C": {"ωB97M-V": [-39.8, -31.6, -25.8], "PBE0-D3(BJ)": [-38.0, -30.1, -24.5], "r²SCAN-D4": [-39.4, -31.3, -25.6], "ωB97M(2)": [-39.8, -31.6, -25.8], "CCSD(T)": [-40.2, -31.9, -26.1]}}}}, "simulated_growth": {"about": "Simulated every 25 °C. Growth is the metal's atoms a nm² in the last cycle, and counts from 0.15. It's unlimited, as in chemical vapour deposition, if it's over 30 or if a dose of the precursor by itself still deposits over a quarter as much after 200 to 1,900 s of it, on the shared steps, which lack any traps or routes that this cycle's add. That deposit may then still be changing, by tenfold or more. What one reactant deposits otherwise is named at about that share, and etching is a net loss of the metal. Such rates assume an endless supply of gas. Self-limited growth needn't be saturated, since the cycle may clear the residues that stop a reactant by itself. A window is where growth is self-limited, the metal's share of the deposit is within 9 at.% of the film's, the precursor doesn't go on depositing with its residues, and no foreign solid is named. One is named only if it's favoured at the end of every dose (in unlimited growth, of the precursor's), among the elements and the incomplete set of compounds, nearly all binary, that were calculated. The face also has to hold over one atom a nm² of each of its foreign elements, even if only in whole ligands, so a solid may be favoured within a window too. Of several, the one that gains most for each of its atoms is named, though another may be more stable. All four functionals put every checked deposition from a halide, a carbonyl or RuO4 too far uphill, by about half of its enthalpy's mean size, so a lack of growth, or etching, may be false even where they agree.", "doubt": "The precursor's carbon has no sink in the model's main runs, so any that stays shuts the face, and limits the growth by assumption. A lack of deposition by the precursor alone, or a window's upper end, is therefore no sign that it's stable. In the other limit, if its carbon can also become graphite with no barrier, which may be too easy, the precursor alone first goes on depositing at 475 °C in rev-vdW-DF2. Only bare C atoms and chains become graphite, so any other fragments can jam the face, and delay that by over 100 K.", "rev-vdW-DF2": {"outcomes": {"50 to 175 °C": "no growth of CoSi2", "200 to 350 °C": "no growth of CoSi2, with solid C favoured", "375 to 400 °C": "self-limited growth, with solid C favoured", "425 to 475 °C": "self-limited growth, off the film's composition, with solid C favoured", "500 to 650 °C": "self-limited growth, off the film's composition"}, "°C": [100, 150, 200, 250, 300, 350, 400], "Co in a cycle": [0, 0, 0.01, 0.017, 0.031, 0.076, 0.31], "Si in a cycle": [0, 0, 0.01, 0.019, 0.063, 0.15, 0.61], "Co from the precursor alone, with no sink for its carbon": [0, 0, 0, 0, 0, 0, 0], "Co from the precursor alone, if its residues can form solids, and its carbon graphite, with no barrier": [0, 0, 0, 0, 0, 0, 0], "still_changing_in_the_last_cycle": "50 to 125, 225 to 250 and 300 °C", "earlier_cycles_that_did_grow_where_the_last_doesn't,_if_ten_or_more": {"100 °C": 15, "125 °C": 13, "150 °C": 10, "325 °C": 13, "350 °C": 12}, "C left in broken ligands by its first dose": [3.6, 4.2, 6.7, 10, 10, 11, 11], "at_350_°C_where_the_cycles_give_no_growth": {"left_on_each_nm2": {"Si*": 10, "CHCHCH*": 5.0, "Co*": 2.9, "SiCl*": 1.3}, "most_limiting_step": "CH2CHCH* → C2H2* + CH2*, in the dose and purge of H2. Its barrier on the bare face is 1.23 eV. Made ten times faster both ways, it raises the growth a few cycles later from 0.076 to 0.22, the most of 21 tried that pile up no residue. Over the last 20 of 200 more cycles the mean growth is 0.28 with that haste, and 0.076 without."}}, "r²SCAN+rVV10": {"outcomes": {"50 to 200 °C": "no growth of CoSi2", "225 to 325 °C": "no growth of CoSi2, with solid SiC favoured", "350 to 375 °C": "no growth of CoSi2, with solid C favoured", "400 to 425 °C": "self-limited growth, with solid C favoured", "450 to 475 °C": "self-limited growth, off the film's composition, with solid C favoured", "500 to 650 °C": "self-limited growth, off the film's composition"}, "°C": [100, 150, 200, 250, 300, 350, 400], "Co in a cycle": [0, 0, 0.0059, 0.025, 0.037, 0.051, 0.39], "Si in a cycle": [0, 0, 0.0062, 0.023, 0.081, 0.1, 0.77], "Co from the precursor alone, with no sink for its carbon": [0, 0, 0, 0, 0, 0, 0], "Co from the precursor alone, if its residues can form solids, and its carbon graphite, with no barrier": [0, 0, 0, 0, 0, 0, 0], "still_changing_in_the_last_cycle": "75 and 300 °C", "earlier_cycles_that_did_grow_where_the_last_doesn't,_if_ten_or_more": {"375 °C": 13}, "C left in broken ligands by its first dose": [6.5, 8.2, 11, 14, 15, 15, 15], "at_375_°C_where_the_cycles_give_no_growth": {"left_on_each_nm2": {"Si*": 10, "CHCHCH*": 4.9, "Co*": 3.6, "SiCl*": 2.1}, "most_limiting_step": "CH2CHCH* → C2H2* + CH2*, in the dose and purge of H2. Its barrier on the bare face is 1.18 eV. Made ten times faster both ways, it raises the growth a few cycles later from 0.13 to 1.4, the most of 26 tried that pile up no residue. Over the last 20 of 200 more cycles the mean growth is 1.4 with that haste, and 0.13 without."}}, "optB88-vdW": {"outcomes": {"50 °C": "no growth of CoSi2, with solid SiO2 favoured", "75 to 125 °C": "no growth of CoSi2", "150 to 350 °C": "no growth of CoSi2, with solid C favoured", "375 °C": "self-limited growth, off the film's composition, with solid C favoured", "400 to 450 °C": "self-limited growth, off the film's composition, with solid C favoured; a dose converts or removes nearly all of the main solid within reach, so the amounts may depend on that assumed depth", "475 to 500 °C": "self-limited growth, off the film's composition, with solid C favoured", "525 to 650 °C": "self-limited growth, off the film's composition"}, "°C": [100, 150, 200, 250, 300, 350, 400], "Co in a cycle": [0.027, 0, 0, 0.011, 0.035, 0.092, 0.87], "Si in a cycle": [0.019, -0.0074, 0, 0.0083, 0.069, 0.18, 0.59], "Co from the precursor alone, with no sink for its carbon": [0.0089, 0.013, 0, 0, 0, 0, 0], "Co from the precursor alone, if its residues can form solids, and its carbon graphite, with no barrier": [0.0089, 0.013, 0, 0, 0, 0, 0], "still_changing_in_the_last_cycle": "50 to 200 °C", "earlier_cycles_that_did_grow_where_the_last_doesn't,_if_ten_or_more": {"300 °C": 23, "325 °C": 18, "350 °C": 17}, "C left in broken ligands by its first dose": [3.4, 5.3, 9.8, 10, 10, 10, 11], "at_350_°C_where_the_cycles_give_no_growth": {"left_on_each_nm2": {"Si*": 9.7, "CHCHCH*": 5.0, "Co*": 2.8, "SiCl*": 0.8}, "most_limiting_step": "CH2CHCH* → C2H2* + CH2*, in the dose and purge of H2. Its barrier on the bare face is 1.28 eV. Made ten times faster both ways, it raises the growth a few cycles later from 0.092 to 0.2, the most of 22 tried that pile up no residue. Over the last 20 of 200 more cycles the mean growth is 0.21 with that haste, and 0.092 without."}}, "RPBE": {"outcomes": {"50 to 650 °C": "no growth of CoSi2"}, "°C": [100, 150, 200, 250, 300, 350, 400], "Co in a cycle": [0, 0, 0, 0, 0, 0, 0], "Si in a cycle": [0, 0, 0, 0, 0, 0, 0], "Co from the precursor alone, with no sink for its carbon": [0, 0, 0, 0, 0, 0, 0], "Co from the precursor alone, if its residues can form solids, and its carbon graphite, with no barrier": [0, 0, 0, 0, 0, 0, 0], "still_changing_in_the_last_cycle": "625 to 650 °C", "C left in broken ligands by its first dose": [0, 0, 0, 0, 0, 0.008, 0.014], "at_400_°C_where_the_cycles_give_no_growth": {"left_on_each_nm2": {"Si*": 10, "Co*": 4.6}, "most_limiting_step": "Co(CH2CHCH2)(CO)3* → Co(CO)3* + CH2CHCH2*, in the dose and purge of Co(CH2CHCH2)(CO)3. Its barrier on the bare face is 0.00 eV. Made ten times faster both ways, it raises the growth a few cycles later from 0.0043 to 0.021, the most of 23 tried that pile up no residue. Over the last 20 of 200 more cycles the mean growth is 0.02 with that haste, and 0.0043 without."}}, "rev-vdW-DF2, if every adsorbate crowds every other": {"50 to 100 °C": "no growth of CoSi2", "125 to 375 °C": "no growth of CoSi2, with solid C favoured", "400 to 475 °C": "no growth of CoSi2", "500 to 650 °C": "no growth of CoSi2; the precursor by itself deposits more if its residues can form Co3C (which is unstable to its elements at 300 °C, and so stands for an impure film)"}, "rev-vdW-DF2, if a metal atom can join or leave the film with one halogen, as at a kink": {"50 to 175 °C": "no growth of CoSi2", "200 to 350 °C": "no growth of CoSi2, with solid C favoured", "375 to 400 °C": "self-limited growth, with solid C favoured", "425 to 475 °C": "self-limited growth, off the film's composition, with solid C favoured", "500 to 650 °C": "self-limited growth, off the film's composition"}}, "one_simulated_cycle": {"about": "Cycle 100 of rev-vdW-DF2's simulation at 400 °C, on each nm². Only the largest amounts are given.", "doses": [{"dose": "Co(CH2CHCH2)(CO)3", "gases_given_off_less_taken_up": {"CO(g)": 0.93, "H2(g)": 0.32, "Co(CH2CHCH2)(CO)3(g)": -0.31, "C2H2(g)": 0.0082}, "left_after_its_purge": {"Si*": 12, "CHCHCH*": 4.0, "Co*": 3.4, "SiCl*": 0.25}, "change_in_solids": {"CoSi2(s)": 0.11, "CoSi(s)": 0.07}}, {"dose": "SiCl4", "gases_given_off_less_taken_up": {"SiCl4(g)": -0.63, "C2H2(g)": 0.018, "SiCl2(g)": 0.014, "H2(g)": 0.0085}, "left_after_its_purge": {"Si*": 8.7, "CHCHCH*": 4.0, "Co*": 2.9, "SiCl*": 2.7}, "change_in_solids": {"CoSi2(s)": 0.62, "CoSi(s)": -0.14}}, {"dose": "H2", "gases_given_off_less_taken_up": {"HCl(g)": 2.5, "H2(g)": -1.6, "C2H2(g)": 0.31, "CH4(g)": 0.19, "CH3(g)": 0.023, "CH3CHCH2(g)": 0.014}, "left_after_its_purge": {"Si*": 12, "CHCHCH*": 3.7, "Co*": 3.2, "SiCl*": 0.25}, "change_in_solids": {"CoSi2(s)": -0.42, "CoSi(s)": 0.073}}]}, "simulated_window_up_to_400_°C": {"rev-vdW-DF2": "none", "r²SCAN+rVV10": "none", "optB88-vdW": "none", "RPBE": "none", "agreement": "No functional has one.", "rev-vdW-DF2, if every adsorbate crowds every other": "none", "rev-vdW-DF2, if a metal atom can join or leave the film with one halogen, as at a kink": "none", "self-limited growth, without the window's other conditions": {"rev-vdW-DF2": "375 to 400 °C", "r²SCAN+rVV10": "400 °C", "optB88-vdW": "375 to 400 °C", "RPBE": "none"}}}